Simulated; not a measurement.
{"formula": "AgZr4S8", "space_group": "F-43m", "property": "plasma frequency and Fermi velocity", "method": {"name": "r²SCAN", "program": "The DFT code and BoltzTraP2 26.3.1", "known_error": "In our tests on 28 metals, its plasma frequencies missed the measured ones by 13% in the median and were mostly too high, most of all in the magnets Fe and FeSn, at 1.7 and 2.6 times the measured."}, "notes": ["BoltzTraP2 interpolated the bands from 35 irreducible k-points. The sums over the Fermi surface are at 300 K, without spin–orbit coupling. The plasma frequency is Drude's, unscreened. All electrons are taken to have one mean free path λ, which isn't calculated. Correlations that make electrons heavier are left out."], "structure": {"cell": {"a": 10.634}, "sites": [["Ag", "4a", 0, 0, 0], ["Zr", "16e", 0.3779, 0.3779, 0.3779], ["S", "16e", 0.1341, 0.1341, 0.1341], ["S", "16e", 0.619, 0.619, 0.619]], "relaxed_in": "r²SCAN", "starting_structure": "a calculated one from the Alexandria database"}, "values": {"plasma_frequency_eV": 2.05, "rms_fermi_velocity_1e5_m_per_s": 3.48, "resistivity_times_mean_free_path_1e-16_ohm_m2": 41.4}, "ground_state": {"method": "r²SCAN", "program": "dft", "energy_above_hull_meV_per_atom": 19, "magnetic_order": "none"}, "notes_on_the_results": {"notes": ["On their own k-mesh, these sums have 0.31 states per eV and atom at the Fermi level.", "The remaining notes are on the crystal's structure and ground state.", "The ground state's Fermi level lies about 0.7 eV above a gap of about 0.8 eV, with 1 electron between them for every 13 atoms."]}, "run_times": {"this_property": ["r²SCAN single point with band energies, 2 runs (13 atoms, 6×6×6 k-mesh): 9 s (bands at 16 k-points) and 12 s (bands at 35 k-points) on 4 vCPUs (AMD EPYC).", "r²SCAN single point with band energies (13 atoms, 6×6×6 k-mesh, bands at 320 k-points): 40 s on 16 vCPUs (Intel Xeon).", "BoltzTraP2, band interpolation and Boltzmann transport, 2 runs (13 atoms, 3 bands): 2 s (35 irreducible k-points) and 3 s (16 irreducible k-points) on 4 vCPUs (Intel Xeon).", "Together these used 12 vCPU-minutes."]}}